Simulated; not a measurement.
{"property": "binding energies and charge levels of a defect pair", "host": "monoclinic HfO₂", "formula": "HfO2", "space_group": "P2_1/c", "defect": "Ti on a site of Hf next to a vacancy of Hf", "symbol": "Ti_Hf–v_Hf", "method": "The defects' values and the gaps are calculated by DFT, and not measured. The main ones are the hybrid HSE06's, with PBE0's and r²SCAN's beside them where those were obtained. The program is the DFT code (and for some runs version 0.2.0), a plane-wave PAW code, at 420 eV, with one mean-value k-point in each supercell. In every functional the cell is held at r²SCAN's lattice, and the host's sites and the distances between them are r²SCAN's. At each charge r²SCAN relaxed many starts in the small cell (sites, bonds made or broken, spins and random moves), and the best of those in the main cell. HSE06 then relaxed the best few at the charges that might be stable, with further starts where a carrier might settle on one atom. PBE0, whose gap is wider, relaxed HSE06's lowest states again. Charged cells have Kumagai and Oba's correction (Phys. Rev. B 89, 195205), by our own code, with the static permittivity. Band edges are the perfect crystal's in the same functional, a hybrid's from a coarse mesh plus r²SCAN's change to a fine one, and they aren't shifted to the measured gap. As a check of the size, r²SCAN's lowest structures were relaxed again in the large cell. There is no spin–orbit coupling, dispersion term or vibrational energy. Each run's spin is collinear and fixed. Open shells with no net spin were tried only on dangling bonds in a covalent crystal, or where some moments had turned over by themselves. Holes on separate anions were mostly tried only with parallel spins, so their net spin is undecided.", "known_error": "Against 60 measured levels of pairs, most of them in Si and none a deep one in an oxide, this method's HSE06 missed by 0.09 eV on average and by at most 0.42, so close levels or spins may be in the wrong order, and 14 of the 60 came out metastable or at or beyond a band's edge. Against 18 measured binding energies HSE06 missed by 0.21 eV on average and by at most 0.74, nearly always binding too strongly. Other functionals' values weren't checked against measurements. Levels in wide-gap oxides and nitrides are probably less sure, since they move with the share of exact exchange. The large cell moved about 95% of r²SCAN's levels and bindings by 0.09 eV or less, though it tends to move a layered host's further. Searching 61 defects again, with three times the random moves, found a lower state in HSE06 for 5 of them, by 0.2 to 0.5 eV, and at 7 of 183 stable charges.", "definitions": "The two parts are nearest neighbours of their kinds of site, and an interstitial lies beside its partner or on an atom beside it. A binding energy is the separate parts' energy less the pair's, so it's positive where they attract. At a fixed charge the parts share it in the cheapest way that their counted states allow, which may leave a hole (h⁺) or an electron (e⁻) to the crystal. At a given Fermi level each has its own stable charge, and electrons come and go at that level. A neutral defect is the lowest of its neutral state and its charged ones with their carriers given to the crystal, at the band's edge or self-trapped. Each charge has the lowest sites, shape and spin that were found for it, so a level may join states on unlike sites. Levels are thermodynamic. Stable charges, structures and unlabelled values are HSE06's. A level at or just beyond an edge is of a localised state, and may lie inside the real gap, above all where HSE06's is too narrow. Another functional's values are for the same charges, from its own valence band, and may lie outside its own gap. They're left out where no such state was obtained in it, or its lowest isn't counted. A state isn't counted if a carrier has over 30% of its weight spread on the far half of the atoms, so shallow, hydrogen-like levels are missing, and such a donor or acceptor shows as charged across the gap. Nor is one in which the host breaks down at an extreme charge, by joining its anions with more holes than the parts bring or by further atoms leaving their sites, though most that have a milder charge's shape do count, as do most pairs with v_O at +2. Such states weren't searched in full. A state's energy is its cell's less the perfect cell's, with its electrons exchanged at the valence band's top and no reservoir for its atoms. Its nearest atoms are in Å from its middle. An atom's moment is the spin in its share of the cell, which can be a neighbour's dangling bond's. A small v is a vacancy.", "notes_with_values_in_HSE06_unless_they_name_another_method": ["Some of these results are doubtful; see the notes after them."], "band_gap_eV": {"HSE06": 5.69, "PBE0": 6.45, "r2SCAN": 4.59}, "binding_energies": {"at_fixed_charge": [{"reaction": "Ti_Hf(0) + v_Hf(0) → Ti_Hf–v_Hf(0)", "binding_eV": {"HSE06": 0.43, "PBE0": 0.43, "r2SCAN": 0.42, "r2SCAN_in_the_large_cell": 0.41}}, {"reaction": "Ti_Hf(0) + v_Hf(-1) → Ti_Hf–v_Hf(-1)", "binding_eV": {"HSE06": 0.49, "PBE0": 0.49, "r2SCAN": 0.42, "r2SCAN_in_the_large_cell": 0.38}}, {"reaction": "Ti_Hf(0) + v_Hf(-2) → Ti_Hf–v_Hf(-2)", "binding_eV": {"HSE06": 0.63, "PBE0": 0.63, "r2SCAN": 0.55, "r2SCAN_in_the_large_cell": 0.55}}, {"reaction": "Ti_Hf(0) + v_Hf(-4) → Ti_Hf–v_Hf(-4)", "binding_eV": {"HSE06": 0.66, "PBE0": 0.67, "r2SCAN": 0.58, "r2SCAN_in_the_large_cell": 0.53}}, {"reaction": "Ti_Hf(-1) + v_Hf(-4) → Ti_Hf–v_Hf(-5)", "binding_eV": {"HSE06": -0.58, "PBE0": -0.58, "r2SCAN": -0.48, "r2SCAN_in_the_large_cell": -0.55}}], "by_fermi_level_in_HSE06": [{"fermi_level": "the host's own trapped hole's", "reaction": "Ti_Hf(+1) + v_Hf(+1) + 2 e⁻ → Ti_Hf–v_Hf(0)", "doubt": "Undecided, since in HSE06 it would move by +0.7 eV with the rearranged states that aren't counted.", "binding_eV": {"HSE06": -0.41}}, {"fermi_level": "mid-gap", "reaction": "Ti_Hf(0) + v_Hf(-4) → Ti_Hf–v_Hf(-4)", "binding_eV": {"HSE06": 0.66}}, {"fermi_level": "the conduction band's bottom", "reaction": "Ti_Hf(-2) + v_Hf(-4) → Ti_Hf–v_Hf(-5) + e⁻", "binding_eV": {"HSE06": -0.96}}], "between_neutral_defects_in_HSE06": {"binding_eV": {"HSE06": 0.43}, "with_their_carriers_in_the_crystal": []}, "further_apart_in_r2SCAN": {"charge": -4, "about": "Some pairings beyond nearest neighbours, on the nearest pair's kinds of site, each relaxed once at its spin, with no search. A negative energy means that it's bound more strongly.", "pairings": [{"sites_apart_Å": 4.54, "energy_above_the_nearest_pair_eV": {"r2SCAN": 0.53}}]}}, "stable_charges_in_HSE06": [0, -1, -2, -4, -5], "charge_transition_levels": [{"transition": "(0/-1)", "above_valence_band_eV": {"HSE06": 1.92, "PBE0": 2.31, "r2SCAN": 1.13, "r2SCAN_in_the_large_cell": 1.12}, "below_conduction_band_in_HSE06_eV": 3.76}, {"transition": "(-1/-2)", "above_valence_band_eV": {"HSE06": 1.97, "PBE0": 2.35, "r2SCAN": 1.17, "r2SCAN_in_the_large_cell": 1.16}, "below_conduction_band_in_HSE06_eV": 3.72}, {"transition": "(-2/-4)", "above_valence_band_eV": {"HSE06": 2.05, "PBE0": 2.44, "r2SCAN": 1.21, "r2SCAN_in_the_large_cell": 1.21}, "below_conduction_band_in_HSE06_eV": 3.64}, {"transition": "(-4/-5)", "above_valence_band_eV": {"HSE06": 4.98, "PBE0": 5.37, "r2SCAN": 4.39, "r2SCAN_in_the_large_cell": 4.42}, "below_conduction_band_in_HSE06_eV": 0.71}], "levels_of_metastable_charges_between": [{"transition": "(-2/-3)", "above_valence_band_eV": {"HSE06": 2.31, "r2SCAN": 1.34}, "below_conduction_band_in_HSE06_eV": 3.37}, {"transition": "(-3/-4)", "above_valence_band_eV": {"HSE06": 1.79, "r2SCAN": 1.08}, "below_conduction_band_in_HSE06_eV": 3.9}], "parts_alone": {"Ti_Hf": {"stable_charges_in_HSE06": [1, 0, -1, -2], "charge_transition_levels": [{"transition": "(+1/0)", "above_valence_band_eV": {"HSE06": 0.31, "PBE0": 0.69}, "below_conduction_band_in_HSE06_eV": 5.38}, {"transition": "(0/-1)", "above_valence_band_eV": {"HSE06": 3.74, "PBE0": 4.12, "r2SCAN": 3.33, "r2SCAN_in_the_large_cell": 3.33}, "below_conduction_band_in_HSE06_eV": 1.95}, {"transition": "(-1/-2)", "above_valence_band_eV": {"HSE06": 5.31, "PBE0": 5.71, "r2SCAN": 4.45, "r2SCAN_in_the_large_cell": 4.45}, "below_conduction_band_in_HSE06_eV": 0.38}]}, "v_Hf": {"stable_charges_in_HSE06": [1, 0, -1, -4], "charge_transition_levels": [{"transition": "(+1/0)", "above_valence_band_eV": {"HSE06": 0.75, "r2SCAN": -0.04}, "below_conduction_band_in_HSE06_eV": 4.94}, {"transition": "(0/-1)", "above_valence_band_eV": {"HSE06": 1.98, "PBE0": 2.36, "r2SCAN": 1.12, "r2SCAN_in_the_large_cell": 1.09}, "below_conduction_band_in_HSE06_eV": 3.71}, {"transition": "(-1/-4)", "above_valence_band_eV": {"HSE06": 2.08, "PBE0": 2.47, "r2SCAN": 1.25, "r2SCAN_in_the_large_cell": 1.24}, "below_conduction_band_in_HSE06_eV": 3.61}], "levels_of_metastable_charges_between": [{"transition": "(-1/-2)", "above_valence_band_eV": {"HSE06": 2.11, "PBE0": 2.49, "r2SCAN": 1.3, "r2SCAN_in_the_large_cell": 1.32}, "below_conduction_band_in_HSE06_eV": 3.58}, {"transition": "(-2/-3)", "above_valence_band_eV": {"HSE06": 2.25, "PBE0": 2.63, "r2SCAN": 1.29, "r2SCAN_in_the_large_cell": 1.26}, "below_conduction_band_in_HSE06_eV": 3.44}, {"transition": "(-3/-4)", "above_valence_band_eV": {"HSE06": 1.89, "PBE0": 2.28, "r2SCAN": 1.15, "r2SCAN_in_the_large_cell": 1.14}, "below_conduction_band_in_HSE06_eV": 3.8}]}}, "states": [{"method": "HSE06", "charge": 0, "stable_for_fermi_levels_eV": [0.0, 1.92], "net_spin_μB": 0, "structure": "One O lies between the sites, with 2 O at 1.41 to 1.42 Å and 1 Ti at 2.68 Å. One Ti lies on a 7-fold site of Hf, with 7 O at 1.84 to 2.68 Å. A 3-fold site of O is empty, 1.62 Å from the O and 2.30 Å from the Ti. A 7-fold site of Hf is empty, 1.05 Å from the O and 3.47 Å from the Ti. The two empty sites are 2.05 Å apart. Those two atoms are 2.68 Å apart.", "energy_eV": {"HSE06": 28960.707}, "of_which_Kumagai_Oba_correction_eV": 0, "nearest_atoms": ["O 0.36 -0.63 0.41", "Ti -1.24 0.15 -1.60", "O 0.09 -1.76 1.21", "O 0.30 -1.02 -0.95", "O -0.03 1.45 -2.05", "O -2.34 1.19 -0.41", "O -1.80 -1.25 -2.81", "O -2.30 1.17 -3.04", "Hf -1.67 2.44 1.26", "O -2.27 -1.43 -0.26", "O 2.05 1.28 2.27", "O 2.98 -1.53 -0.42", "O 2.51 1.37 -0.53", "O 2.52 -1.46 2.49", "O -0.81 1.54 2.92", "O 0.14 3.29 1.37"], "next_state_found": {"method": "HSE06", "higher_by_eV": {"HSE06": 0.23}, "net_spin_μB": 2, "structure": "One O lies between the sites, with 1 O at 1.19 Å. One Ti lies on a 7-fold site of Hf, with 6 O at 1.74 to 2.40 Å. A 3-fold site of O is empty, 1.37 Å from the O and 2.33 Å from the Ti. A 7-fold site of Hf is empty, 1.11 Å from the O and 3.38 Å from the Ti. The two empty sites are 2.05 Å apart. Those two atoms are 3.07 Å apart. Its largest moments, in μB, are 1.07 on O and 0.80 on O."}}, {"method": "HSE06", "charge": -1, "stable_for_fermi_levels_eV": [1.92, 1.97], "net_spin_μB": 1, "structure": "One Ti lies on a 7-fold site of Hf, with 6 O at 1.73 to 2.25 Å. One O lies between the sites, with 1 O at 1.30 Å and 1 Hf at 2.37 Å. A 7-fold site of Hf is empty, 3.86 Å from the Ti and 1.86 Å from the O. A 3-fold site of O is empty, 4.45 Å from the Ti and 1.00 Å from the O. The two empty sites are 2.04 Å apart. Those two atoms are 4.60 Å apart. Its largest moments, in μB, are 0.52 on O and 0.42 on O.", "energy_eV": {"HSE06": 28962.629}, "of_which_Kumagai_Oba_correction_eV": 0.533, "nearest_atoms": ["Ti -1.51 -2.75 0.32", "O 0.21 1.43 -0.53", "O 0.26 0.85 -1.69", "O -0.80 -1.43 -0.55", "O 0.02 -3.81 0.51", "O -0.93 -2.10 2.09", "O -2.32 -4.06 -1.16", "O -3.19 -1.62 1.13", "Hf -1.78 2.52 0.13", "O -2.76 -4.26 1.41", "Hf 0.92 2.11 2.48", "O 1.97 -1.70 1.30", "O -0.85 3.03 1.93", "O 2.36 1.07 1.50", "O 2.94 1.15 -1.41", "O 2.46 -1.75 -1.51", "O -0.51 3.99 -0.53", "O -2.37 1.01 -1.21", "O -0.33 0.56 3.00", "O -3.05 -1.52 -1.64", "Hf 1.80 2.12 -2.86", "O 1.84 3.62 1.17", "O -2.72 0.94 1.37"], "next_state_found": {"method": "HSE06", "higher_by_eV": {"HSE06": 0.18}, "net_spin_μB": 1, "structure": "One O lies between the sites, with 1 O at 1.29 Å and 1 Ti at 2.10 Å. One Ti lies on a 7-fold site of Hf, with 7 O at 1.87 to 2.31 Å. A 3-fold site of O is empty, 1.24 Å from the O and 2.33 Å from the Ti. A 7-fold site of Hf is empty, 1.44 Å from the O and 3.53 Å from the Ti. The two empty sites are 2.05 Å apart. Those two atoms are 2.10 Å apart. Its largest moments, in μB, are 0.63 on O and 0.34 on O."}}, {"method": "HSE06", "charge": -2, "stable_for_fermi_levels_eV": [1.97, 2.05], "net_spin_μB": 0, "structure": "One Ti lies on a 7-fold site of Hf, with 6 O at 1.72 to 2.24 Å. One O lies between the sites, with 1 O at 1.43 Å and 2 Hf at 2.22 to 2.41 Å. A 7-fold site of Hf is empty, 3.88 Å from the Ti and 2.12 Å from the O. A 3-fold site of O is empty, 4.47 Å from the Ti and 1.31 Å from the O. The two empty sites are 2.04 Å apart. Those two atoms are 4.90 Å apart.", "energy_eV": {"HSE06": 28964.595}, "of_which_Kumagai_Oba_correction_eV": 1.252, "nearest_atoms": ["Ti -1.52 -2.82 0.40", "O 0.22 1.61 -0.75", "O 0.27 0.64 -1.80", "O -0.82 -1.51 -0.46", "O 0.02 -3.87 0.59", "O -0.94 -2.16 2.17", "Hf -1.65 2.44 0.12", "O -2.32 -4.11 -1.09", "O -3.19 -1.68 1.20", "O -2.76 -4.33 1.49", "Hf 0.93 2.04 2.54", "O -0.83 2.96 1.99", "O 1.98 -1.75 1.37", "O 2.38 1.02 1.58", "O 2.98 1.08 -1.29", "Hf 1.65 2.00 -2.65", "O 2.47 -1.82 -1.45", "O -0.54 4.07 -0.42", "O -2.36 0.95 -1.17", "O -0.33 0.49 3.08", "O -3.04 -1.57 -1.58", "O -0.04 3.14 -3.07", "O 2.29 3.56 -1.36", "O 1.85 3.57 1.24", "O -2.69 0.87 1.41"], "next_state_found": {"method": "HSE06", "higher_by_eV": {"HSE06": 0.16}, "net_spin_μB": 0, "structure": "One O lies between the sites, with 1 O at 1.44 Å, 1 Ti at 1.96 Å and 2 Hf at 2.13 to 2.82 Å. One Ti lies 0.45 Å from a 7-fold site of Hf, with 6 O at 1.80 to 2.22 Å. A 7-fold site of Hf is empty, 3.23 Å from the O and 4.16 Å from the Ti. A 3-fold site of O is empty, 1.20 Å from the O and 2.39 Å from the Ti. The two empty sites are 2.05 Å apart. Those two atoms are 1.96 Å apart."}}, {"method": "HSE06", "charge": -3, "stable_for_fermi_levels_eV": null, "net_spin_μB": 1, "structure": "One Ti lies on a 7-fold site of Hf, with 7 O at 1.70 to 2.56 Å. A 7-fold site of Hf is empty, 3.76 Å from the Ti. Its largest moments, in μB, are 0.78 on O.", "energy_eV": {"HSE06": 28966.908}, "of_which_Kumagai_Oba_correction_eV": 2.185}, {"method": "HSE06", "charge": -4, "stable_for_fermi_levels_eV": [2.05, 4.98], "net_spin_μB": 0, "structure": "One Ti lies 0.47 Å from a 7-fold site of Hf, with 6 O at 1.74 to 2.49 Å. A 7-fold site of Hf is empty, 2.85 Å from the Ti.", "energy_eV": {"HSE06": 28968.698}, "of_which_Kumagai_Oba_correction_eV": 3.228, "nearest_atoms": ["Ti -1.06 0.20 -0.93", "O 0.28 -0.88 -1.13", "O -0.72 0.90 0.64", "O -0.28 1.69 -1.92", "O -0.10 -1.84 1.65", "O -2.45 -1.29 -0.05", "O 1.80 1.39 2.50", "O -3.03 1.37 -0.24", "O 2.81 -1.45 -0.21", "O 2.28 1.48 -0.33", "O -2.07 -1.23 -2.70", "O 2.35 -1.37 2.71", "O -2.63 1.36 -2.98"], "next_state_found": {"method": "HSE06", "higher_by_eV": {"HSE06": 0.03}, "net_spin_μB": 0, "structure": "One Ti lies on a 7-fold site of Hf, with 7 O at 1.71 to 2.60 Å. A 7-fold site of Hf is empty, 3.84 Å from the Ti."}}, {"method": "HSE06", "charge": -5, "stable_for_fermi_levels_eV": [4.98, 5.69], "net_spin_μB": 1, "structure": "One Ti lies on a 7-fold site of Hf, with 7 O at 1.79 to 2.51 Å. A 7-fold site of Hf is empty, 3.80 Å from the Ti. Its largest moments, in μB, are 0.90 on Ti.", "energy_eV": {"HSE06": 28973.68}, "of_which_Kumagai_Oba_correction_eV": 4.541, "nearest_atoms": ["Ti -1.39 1.26 0.27", "O 0.15 0.37 0.48", "O -0.37 2.90 -0.54", "O -0.73 2.06 2.12", "O -0.45 -2.39 -0.55", "O -2.18 -0.14 -1.29", "O -2.62 -0.26 1.37", "O -3.09 2.45 1.17", "O 2.13 -2.86 1.30", "O 0.71 -0.63 -2.44", "O 2.62 -2.96 -1.53", "O 3.18 -0.01 -1.41", "O 2.67 -0.10 1.50", "O -2.72 2.42 -1.53"], "next_state_found": {"method": "HSE06", "higher_by_eV": {"HSE06": 0.04}, "net_spin_μB": 1, "structure": "One Ti lies on a 7-fold site of Hf, with 7 O at 1.81 to 2.64 Å. A 7-fold site of Hf is empty, 3.85 Å from the Ti. Its largest moments, in μB, are 0.89 on Ti."}}, {"method": "HSE06", "charge": -6, "stable_for_fermi_levels_eV": null, "net_spin_μB": 2, "structure": "One Ti lies on a 7-fold site of Hf, with 7 O at 2.16 to 2.31 Å. A 7-fold site of Hf is empty, 4.00 Å from the Ti. Its largest moments, in μB, are 1.60 on Ti.", "energy_eV": {"HSE06": 28979.893}, "of_which_Kumagai_Oba_correction_eV": 5.935}], "search": {"charges_tried": [-6, -5, -4, -3, -2, -1, 0, 1, 2], "r2SCAN_relaxations_in_the_small_cell": 578, "r2SCAN_relaxations_in_the_main_cell": 71, "HSE06_relaxations": 58}, "host_crystal": {"lattice": "relaxed in r²SCAN", "primitive_cell_Å": ["5.1140 0.0000 -0.0063", "0.0000 5.1815 0.0000", "-0.8642 0.0000 5.2243"], "atoms_Å": ["Hf 0.8923 0.2168 1.5230", "Hf 3.3574 4.9648 3.6950", "Hf 3.7896 2.8075 1.0828", "Hf 0.4602 2.3740 4.1351", "O -0.1845 3.8465 2.7241", "O 4.4343 1.3350 2.4938", "O 4.0022 1.2557 5.1060", "O 0.2476 3.9258 0.1120", "O 1.6318 0.8613 3.4243", "O 2.6180 4.3202 1.7937", "O 2.1859 3.4521 4.4058", "O 2.0639 1.7294 0.8121"], "static_permittivity_in_r2SCAN_xx_yy_zz": [19.8, 18.3, 15.0], "supercells": {"small": {"atoms": 96, "nearest_image_Å": 10.6}, "main": {"atoms": 144, "nearest_image_Å": 12.4, "matrix": [[-1, 2, -1], [1, 2, 1], [2, -1, -1]], "k_point": [0.23, -0.23, -0.208]}, "large": {"atoms": 288, "nearest_image_Å": 15.9}}}, "notes_on_the_results": {"notes_with_values_in_HSE06_unless_they_name_another_method": ["Ti_Hf–v_Hf(0) has more of the host's atoms off their sites than at -4, so its further carriers may be held by the rearranged host as much as by the defect.", "Ti_Hf–v_Hf(-1) has more of the host's atoms off their sites than at -4, so its further carriers may be held by the rearranged host as much as by the defect.", "Ti_Hf–v_Hf(-2) has more of the host's atoms off their sites than at -4, so its further carriers may be held by the rearranged host as much as by the defect.", "Ti_Hf–v_Hf(-4) has a charge correction of 3.2 eV, so its energy is less sure.", "Ti_Hf–v_Hf(-5) has more electrons than such parts usually hold, near the conduction band, so some may be the host's own.", "Ti_Hf–v_Hf(-5) has a charge correction of 4.5 eV, so its energy is less sure.", "In r²SCAN, at some Fermi levels, the atoms of Ti_Hf–v_Hf are lower as another defect of charge +1, which isn't counted. There: One O lies 0.98 Å from a 7-fold site of Hf, with 2 O at 1.33 to 1.37 Å. One Ti lies 0.31 Å from a 7-fold site of Hf, with 6 O at 1.82 to 2.37 Å. A 3-fold site of O is empty, 1.65 Å from the O and 2.39 Å from the Ti. Those two atoms are 2.88 Å apart. Its largest moments, in μB, are 0.39 on O, 0.32 on O and 0.18 on O.", "Ti_Hf–v_Hf(+1) has a state in which atoms of the host have joined or left their sites to take the further holes, which isn't counted. It would lie under the less positive charges for a Fermi level below 1.05 eV.", "Ti_Hf–v_Hf(+2) has a state in which atoms of the host have joined or left their sites to take the further holes, which isn't counted. It would lie under the less positive charges for a Fermi level below 0.87 eV.", "v_Hf(+1) is metastable: in r²SCAN the same atoms are 0.15 eV lower as another defect, which isn't counted and wasn't itself searched. There: One O lies 0.82 Å from a 7-fold site of Hf, with 2 O at 1.31 to 1.41 Å. A 3-fold site of O is empty, 1.85 Å from the O. Its largest moments, in μB, are 0.39 on O and 0.38 on O.", "v_Hf(+1) has more of the host's atoms off their sites than at -4, so its further carriers may be held by the rearranged host as much as by the defect.", "v_Hf(+1) wasn't searched in full, and its shape wasn't carried to further charges or to pairs, so a pair's binding against it may be too weak.", "v_Hf(0) has more of the host's atoms off their sites than at -4, so its further carriers may be held by the rearranged host as much as by the defect.", "v_Hf(-1) has more of the host's atoms off their sites than at -4, so its further carriers may be held by the rearranged host as much as by the defect.", "v_Hf(-2) has more of the host's atoms off their sites than at -4, so its further carriers may be held by the rearranged host as much as by the defect.", "v_Hf(-4) has a charge correction of 2.8 eV, so its energy is less sure.", "v_Hf(+2) has a state in which atoms of the host have joined or left their sites to take the further holes, which isn't counted. It would lie under the less positive charges for a Fermi level below 0.83 eV.", "In HSE06 the host traps a hole by itself, 0.10 eV from the band's edge, so a further one that a defect holds no more than 0.05 eV deeper isn't counted."]}, "run_times": ["search of many r²SCAN relaxations, four at a time, in the small cell, 14 runs (95 to 96 atoms): 1,587 to 11,410 s each on 16 vCPUs (AMD EPYC).", "r²SCAN relaxation, in the main cell, 73 runs: 79 to 601 s each on 8 vCPUs (AMD EPYC, Intel Xeon).", "HSE06 band edges, in the primitive cell (12 atoms): 17 s on 32 vCPUs (AMD EPYC).", "r²SCAN band edges, in the primitive cell, 2 runs (12 atoms): 8 to 42 s each on 32 vCPUs (AMD EPYC).", "HSE06 relaxation, in the main cell, 59 runs: 7 to 40 s each on one H100.", "r²SCAN relaxation, in the large cell: 94 s on 32 vCPUs (AMD EPYC).", "r²SCAN relaxation, in the large cell, 5 runs: 7 to 16 s each on one H100.", "PBE0 relaxation, in the main cell, 6 runs: 6 to 13 s each on one H100.", "PBE0 band edges, in the primitive cell (12 atoms): 15 s on 32 vCPUs (AMD EPYC)."]}